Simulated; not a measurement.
{"formula": "In4As3P", "space_group": "Pmm2", "property": "lattice thermal conductivity", "of": {"temperature_K": 600}, "method": {"name": "the phonons' Boltzmann equation with three-phonon, four-phonon and isotope scattering, and wave-like tunnelling between branches, on forces from r²SCAN+rVV10", "program": "The DFT code, phono3py 4.13 and FourPhonon 1.3, with our own scripts for the force constants", "known_error": "In our test of r²SCAN near 300 K on 44 crystals that are bonded in three dimensions, it lay typically 13% above single crystals' measured values and 50% above polycrystals', and one in ten was off by a factor of 2."}, "notes": ["As and P are ordered here on sites with like surroundings, over which a real sample may mix them at random. The conductivity is the ordered model's. Scattering by disorder is left out, so the disordered alloy's may be several times lower, above all where it mixes unlike masses.", "The conductivity is a mean over directions, for the perfect lattice as it is at 0 K, whether or not that survives to this temperature.", "The force constants were fitted to the forces in 178 randomly displaced supercells, with Born charges found by perturbation theory with r²SCAN.", "The strongest bonds set the cubic forces' share, which says little of a loosely held atom.", "The carriers' medians are weighted by the heat that each mode carries, and that of the free path needn't be the product of the other two. These medians follow whichever modes still carry the heat, so more scattering can raise them.", "Branches are counted from the lowest at each wavevector.", "The phonons' mesh has 1,155 wavevectors, and a listed mode's share of the heat is that of all its equivalent wavevectors together. The modes nearest Γ also stand for the longer waves that the mesh misses, so their shares, and those of the lowest frequencies, depend on the mesh. The four-phonon rates are sampled at random, so the lifetime and share of a mode that is scattered mostly that way can be far off.", "Tunnelling between branches is in the conductivity, and is left out of the shares of the heat and of the medians. Tunnelling isn't calculated again for any figure in grains, with one isotope or without four-phonon scattering.", "The grains' walls are taken to scatter every phonon.", "Wavevectors q are in the reciprocal axes of the conventional cell."], "caution": "Some of these results are doubtful; see the notes after them.", "values": {"conductivity_W_per_m_K": 11, "conductivity_by_axis_W_per_m_K": {"a": 11, "b": 11, "c": 10}, "isotopically_pure_conductivity_W_per_m_K": 11, "conductivity_in_100_nm_grains_W_per_m_K": 3.9, "lattice_thermal_diffusivity_mm2_per_s": 7.1, "isochoric_heat_capacity_MJ_per_m3_K": 1.49, "heat_carriers": {"median_free_path_nm": 290, "median_speed_km_per_s": 2.3, "median_lifetime_ps": 120, "percent_of_heat_capacity_that_carries_half_the_heat": 0.54}, "frequency_below_which_heat_is_carried_cm-1": {"50%": 34, "90%": 71}, "percent_of_heat_by_frequency_cm-1": {"0 to 20": 13, "20 to 40": 56, "40 to 60": 18, "60 to 80": 4, "80 to 100": 3, "100 to 120": 2, "over 120": 3}, "percent_of_heat_by_branch": {"1": 25, "2": 27, "3": 30, "4": 4, "5": 2, "6": 1, "7 to 24": 12}, "modes_that_carry_the_most_heat": [{"branch": 3, "at": "q = (1/15, 1/7, 0)", "equivalent_wavevectors": 4, "frequency_cm-1": 31, "speed_km_per_s": 4.0, "lifetime_ps": 280, "percent_of_heat": 4.5}, {"branch": 3, "at": "q = (0, 1/7, 1/11)", "equivalent_wavevectors": 4, "frequency_cm-1": 35, "speed_km_per_s": 4.5, "lifetime_ps": 200, "percent_of_heat": 4.1}, {"branch": 3, "at": "q = (0, 1/7, 0)", "equivalent_wavevectors": 2, "frequency_cm-1": 24, "speed_km_per_s": 4.3, "lifetime_ps": 360, "percent_of_heat": 4.1}, {"branch": 3, "at": "q = (1/15, 0, 0)", "equivalent_wavevectors": 2, "frequency_cm-1": 23, "speed_km_per_s": 4.4, "lifetime_ps": 350, "percent_of_heat": 3.8}, {"branch": 3, "at": "q = (1/15, 0, 1/11)", "equivalent_wavevectors": 4, "frequency_cm-1": 34, "speed_km_per_s": 4.6, "lifetime_ps": 170, "percent_of_heat": 3.4}, {"branch": 3, "at": "q = (1/15, 1/7, 1/11)", "equivalent_wavevectors": 8, "frequency_cm-1": 40, "speed_km_per_s": 4.1, "lifetime_ps": 96, "percent_of_heat": 2.8}, {"branch": 3, "at": "q = (0, 0, 1/11)", "equivalent_wavevectors": 2, "frequency_cm-1": 20, "speed_km_per_s": 4.0, "lifetime_ps": 290, "percent_of_heat": 2.5}, {"branch": 1, "at": "q = (1/15, 1/7, 0)", "equivalent_wavevectors": 4, "frequency_cm-1": 19, "speed_km_per_s": 2.3, "lifetime_ps": 310, "percent_of_heat": 1.7}], "heat_capacity_weighted_anharmonic_linewidth_percent_of_frequency": 2.2, "cubic_forces_at_classical_thermal_displacements_percent_of_harmonic": 25, "four_phonon_percent_of_heat_carrying_phonons_scattering": 41, "tunnelling_percent_of_conductivity": 1}, "structure": {"cell": {"a": 4.264, "b": 8.531, "c": 6.032}, "sites": [["In", "1a", 0, 0, 0], ["In", "1b", 0, 0.5, 0.0151], ["In", "2h", 0.5, 0.2559, 0.4998], ["As", "1c", 0.5, 0, 0.2544], ["As", "2g", 0, 0.2536, 0.7538], ["P", "1d", 0.5, 0.5, 0.2532]], "relaxed_in": "r²SCAN+rVV10", "starting_structure": "a calculated one from the Materials Project"}, "ground_state": {"method": "r²SCAN+rVV10", "program": "dft", "energy_above_hull_meV_per_atom": 2, "magnetic_order": "none"}, "notes_on_the_results": {"notes": ["The conductivity would be 92% higher without four-phonon scattering, and unchanged in the relaxation-time approximation. The rise without four-phonon scattering is more than those collisions' share suggests, partly since it rests on modes with little other scattering, which are sampled coarsely.", "Our own correction for the longest sound waves, which phono3py's mesh samples poorly, gives 15% of the conductivity.", "A separate calculation of its harmonic spectrum, by frozen waves, found no imaginary mode at its own wavevectors.", "The remaining notes are on the crystal's structure and ground state.", "In r²SCAN+rVV10, a gap as narrow as this crystal's is often half the real one, or less."]}, "run_times": {"this_property": ["Drawing of randomly displaced supercells: 2 s on 4 vCPUs (AMD EPYC).", "r²SCAN+rVV10 single point, 182 runs: from 10 s (32 atoms, 18 k-points) to 1.7 min (40 atoms, 48 k-points) on 16 vCPUs, summing to 80 min.", "r²SCAN DFPT permittivity and Born charges with their ground state (8 atoms, 180 k-points, further k-points of its own for the field's response): 1.7 min on 16 vCPUs (Intel Xeon).", "phono3py and FourPhonon, phonon Boltzmann transport with three-phonon scattering and randomly sampled four-phonon processes, after a fit of force constants to given forces (8 atoms, 1,155 three-phonon q-points): 3.1 min on 16 vCPUs (Intel Xeon).", "Together these used 23 vCPU-hours."]}}